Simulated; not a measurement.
{"formula": "Zr5Sn4", "space_group": "P6_3/mcm", "property": "plasma frequency and Fermi velocity", "method": {"name": "r²SCAN", "program": "The DFT code and BoltzTraP2 26.3.1", "known_error": "In our tests on 28 metals, its plasma frequencies missed the measured ones by 13% in the median and were mostly too high, most of all in the magnets Fe and FeSn, at 1.7 and 2.6 times the measured."}, "notes": ["BoltzTraP2 interpolated the bands from 768 irreducible k-points. The sums over the Fermi surface are at 300 K, without spin–orbit coupling. The plasma frequency is Drude's, unscreened. All electrons are taken to have one mean free path λ, which isn't calculated. Correlations that make electrons heavier are left out."], "caution": "The crystal's structure or ground state is in some doubt; see the notes after the results.", "structure": {"cell": {"a": 8.825, "c": 5.957}, "sites": [["Zr", "4d", "1/3", "2/3", 0], ["Zr", "6g", 0.2796, 0, 0.25], ["Sn", "2b", 0, 0, 0], ["Sn", "6g", 0.6126, 0, 0.25]], "relaxed_in": "r²SCAN", "starting_structure": "a calculated one from the Materials Project"}, "values": {"plasma_frequency_eV": 2.7, "rms_fermi_velocity_1e5_m_per_s": 3.53, "resistivity_times_mean_free_path_1e-16_ohm_m2": 25.2, "lowest_plasma_frequency_eV": 2.31, "highest_plasma_frequency_eV": 3.34, "resistivity_times_mean_free_path_along_best_axis_1e-16_ohm_m2": 17.8, "resistivity_times_mean_free_path_along_worst_axis_1e-16_ohm_m2": 31.9}, "ground_state": {"method": "r²SCAN", "program": "dft", "energy_above_hull_meV_per_atom": 0, "magnetic_order": "none"}, "notes_on_the_results": {"notes": ["The plasma frequency is 2.31 eV in the ab plane and 3.34 along c, with a root mean square of 2.70. On their own k-mesh, these sums have 0.50 states per eV and atom at the Fermi level.", "The resistivity times λ is 31.9 × 10⁻¹⁶ Ω m² in the ab plane and 17.8 along c, with a harmonic mean of 25.2.", "The remaining notes are on the crystal's structure and ground state.", "Learned potentials relaxed some other structures of this formula and put them higher, and DFT didn't calculate them, so one may still be lower."]}, "run_times": {"this_property": ["r²SCAN single point with band energies, 9 runs (18 atoms, 175 k-points): from 11 s (bands at 30 k-points) to 79 s (bands at 768 k-points) on 16 vCPUs (AMD EPYC), summing to 5.2 min.", "BoltzTraP2, band interpolation and Boltzmann transport, 5 runs (18 atoms, 9 bands): from 3 s (30 irreducible k-points) to 11 s (768 irreducible k-points) on 4 vCPUs (AMD EPYC), summing to 24 s.", "Together these used 85 vCPU-minutes."]}}